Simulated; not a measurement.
{"formula": "KPaV2O8", "space_group": "P-3m1", "property": "band gap", "method": {"name": "HSE06, without phonons or spin–orbit coupling, but for the values that name the coupling", "program": "dft", "known_error": "In our three tests on gaps that end in an empty f level, HSE06 without spin–orbit coupling lay 0 to 1.1 eV above the measured optical gap."}, "notes": ["The change that spin–orbit coupling makes to the gap is from HSE06 made self-consistent with it.", "The remaining notes are on the crystal's structure and ground state.", "Few compounds of Pa have been made, so a missing competing phase is likelier than usual."], "structure": {"cell": {"a": 5.806, "c": 7.43}, "sites": [["K", "1a", 0, 0, 0], ["Pa", "1b", 0, 0, 0.5], ["V", "2d", "1/3", "2/3", 0.2427], ["O", "2d", "1/3", "2/3", 0.0264], ["O", "6i", 0.1692, 0.8308, 0.321]], "relaxed_in": "r²SCAN", "starting_structure": "a calculated one from the Alexandria database"}, "values": {"band_gap_eV": 4.69, "gap_type": "indirect", "valence_top_at": "M", "conduction_bottom_at": "A", "least_direct_gap_eV": 4.76, "least_direct_gap_at": "A", "band_gap_with_spin_orbit_eV": 4.64, "least_direct_gap_with_spin_orbit_eV": 4.7}, "ground_state": {"method": "r²SCAN", "program": "dft", "energy_above_hull_meV_per_atom": 0, "band_gap_eV": 3.46, "band_gap_with_spin_orbit_eV": 3.39, "magnetic_order": "none"}, "run_times": {"this_property": ["HSE06 single point with band energies, 2 runs (12 atoms): 21 s (18 k-points, bands at 1 k-point) and 40 s (36 k-points, bands at 3 k-points) on 16 vCPUs (Intel Xeon).", "HSE06+SOC single point with band energies (12 atoms, 18 k-points, bands at 1 k-point): 1.8 min on 16 vCPUs (Intel Xeon).", "Together these used 46 vCPU-minutes."]}}